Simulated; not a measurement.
{"formula": "HfMoGa", "space_group": "Imma", "property": "relaxed structure and formation energy", "method": {"name": "r²SCAN", "program": "dft", "known_error": "On alloys and other crystals with few anions or none in our tests, it missed measured formation enthalpies by 0.05 eV per atom and volumes by 1.5% on average. Its competing phases and elements may have used any of our builds. Put on one zero, their energies agreed within 0.13 meV per atom in nine of ten, but about one magnetic run in fifty ended in another state."}, "notes": ["A learned potential took the relaxation's first steps, and DFT finished it. No distortion of lower symmetry was looked for, except any that an order of spins or orbitals brings, so the crystal may be unstable against one.", "The values with spin–orbit coupling rest on a further run, with no atom moved. All the others leave it out.", "The hull is built from a list of measured and predicted phases of these elements, in the same method. Most of those were relaxed by a learned potential and then loosely by DFT, which in a few left the potential's cell as it was.", "In our tests the cohesive energies of 22 transition metals missed by 0.4 eV per atom on average, and a compound carries its elements' errors in proportion.", "The states at the Fermi level are averaged over about 0.1 eV.", "The formation energy is relative to hcp Hf, bcc Mo and α-Ga."], "structure": {"cell": {"a": 5.243, "b": 5.267, "c": 7.49}, "sites": [["Hf", "4e", 0, 0.25, 0.6187], ["Mo", "4c", 0.25, 0.25, 0.25], ["Ga", "4a", 0, 0, 0]], "relaxed_in": "r²SCAN", "before_relaxation": {"source": "a calculated one from the Alexandria database", "space_group": "Imma", "cell": {"a": 5.282, "b": 5.304, "c": 7.503}, "sites": [["Hf", "4e", 0, 0.25, 0.6175], ["Mo", "4c", 0.25, 0.25, 0.25], ["Ga", "4a", 0, 0, 0]]}}, "values": {"formation_energy_eV_per_atom": -0.362, "energy_above_hull_meV_per_atom": 60, "cohesive_energy_eV_per_atom": 5.31, "band_gap_eV": 0.0, "states_at_fermi_level_per_eV_per_atom": 0.62, "unenhanced_sommerfeld_coefficient_mJ_per_K2_per_mol_of_atoms": 1.46, "density_g_per_cm3": 11.05, "volume_Å3_per_atom": 17.24, "magnetic_order": "none", "formation_energy_with_spin_orbit_eV_per_atom": -0.365, "band_gap_with_spin_orbit_eV": 0.0, "states_at_fermi_level_with_spin_orbit_per_eV_per_atom": 0.61, "dimensions_of_bonding": 3, "is_polar": false, "nearest_neighbours_Å": {"Mo–Mo": 2.62, "Ga–Ga": 2.63, "Hf–Mo": 3.06}, "neighbours": {"Hf": "6 Mo (2 at 3.06 and 4 at 3.10 Å), 6 Ga (4 at 3.07 and 2 at 3.14 Å) and 4 Hf (2 at 3.18 and 2 at 3.28 Å)", "Mo": "2 Mo at 2.62 Å, 4 Ga at 2.64 Å and 6 Hf (2 at 3.06 and 4 at 3.10 Å) [icosahedron]", "Ga": "2 Ga at 2.63 Å, 4 Mo at 2.64 Å and 6 Hf (4 at 3.07 and 2 at 3.14 Å) [icosahedron]"}, "lowest_mixture_of_other_formulas": [{"formula": "Hf3Mo2Ga3", "space_group": "P6_3/mcm", "share_of_atoms": 0.889, "formation_energy_eV_per_atom": -0.476, "structure_is_by_analogy": true}, {"formula": "Mo", "share_of_atoms": 0.111}], "energy_above_that_mixture_meV_per_atom": 60}, "notes_on_the_results": {"notes": ["Another structure of this formula, one built by analogy with a form of HfMoAl, in space group Amm2, lies 24 meV per atom above the crystal.", "No lower state came from starting with parallel or opposed spins."]}, "run_times": {"relaxation_and_ground_state": ["The learned potential PET-MAD, first guess at the structure, which DFT may not use (6 atoms): 14 s on 4 vCPUs (AMD EPYC).", "r²SCAN single point, 11 runs: from 7 s (6 atoms, 300 k-points, light settings) to 34 s (12 atoms, 150 k-points, spin-polarised, light settings) on 4 vCPUs (AMD EPYC), summing to 2.8 min.", "r²SCAN single point, 2 runs (12 atoms, 192 k-points, spin-polarised, light settings): 13 to 16 s each on 16 vCPUs (AMD EPYC).", "r²SCAN relaxation (6 atoms, 7×7×7 k-mesh, 5 steps): 14 s on 4 vCPUs (AMD EPYC).", "r²SCAN single point with band energies (6 atoms, 432 k-points, bands at 322 k-points): 9 s on 16 vCPUs (AMD EPYC).", "r²SCAN single point with density of states (6 atoms, 6×6×6 k-mesh, 12×12×12 k-mesh for the density of states): 11 s on 4 vCPUs (AMD EPYC).", "r²SCAN+SOC single point with density of states (6 atoms, 6×6×6 k-mesh, 12×12×12 k-mesh for the density of states): 20 s on 16 vCPUs (AMD EPYC).", "Together these used 29 vCPU-minutes."]}}